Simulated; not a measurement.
{"formula": "Cu", "space_group": "P6_3/mmc", "property": "optical response and colour of a metal", "method": {"name": "r²SCAN", "program": "dft", "known_error": "In our tests on 21 metals, its reflectance near 633 nm missed the measured one by 4 percentage points in the median, but by 19 to 28 in copper, TiN and AuAl₂, and in an earlier test by 38 in VN."}, "notes": ["The spectrum is that of independent particles, without local fields or spin–orbit coupling. The free electrons' damping isn't calculated, but taken as 0.1 eV. The transitions between bands are smeared by 0.1 eV, and their lifetimes, which would smooth peaks and dips, are left out.", "A reflectance is a flat surface's at normal incidence, and the colour is that of its mirror reflection in daylight. They and ε are means over polarisations. The film is free-standing and has that mean ε, and the sunlight is AM1.5G. The sphere is far smaller than the wavelength, and a value for a range is a mean over photon energy.", "r²SCAN puts the filled d bands of Cu too high, so any transitions from them begin too low, in a true metal by some tenths of an eV.", "The lowest plasmon is taken as the first energy at which ε₁ rises through zero with an ε₂ under 2, or under 5 if that zero is sharp."], "structure": {"cell": {"a": 2.528, "c": 8.272}, "sites": [["Cu", "2a", 0, 0, 0], ["Cu", "2c", "1/3", "2/3", 0.25]], "relaxed_in": "r²SCAN", "starting_structure": "a calculated one from the Alexandria database"}, "values": {"unscreened_plasma_energy_of_free_electrons_eV": 8.9, "polarisation_of_plasmon_and_onset": "none, as they are those of the mean ε", "lowest_plasmon_eV": null, "interband_onset_eV": null, "reflectance_percent": {"450 nm": 63, "550 nm": 71, "633 nm": 71, "650 nm": 71}, "permittivity_at_633_nm": {"ε1": -13, "ε2": 13}, "interband_ε2": {"0.5 eV": 3.0, "0.75 eV": 2.0, "1 eV": 2.2, "1.25 eV": 2.7, "1.5 eV": 12, "2 eV": 12, "3 eV": 6.7, "5 eV": 5.9}, "plasmonic_quality_−ε1/ε2_at_633_nm": 0.97, "colour_CIELAB": {"L*": 87, "a*": -1, "b*": 6, "C*": 6}, "sunlight_absorbed_by_an_opaque_piece_percent": 22, "daylight_through_a_10_nm_film_percent": 32, "width_of_hyperbolic_range_eV": 0.0, "absorption_of_a_small_sphere_in_water_um2_per_um3": {"400 to 700 nm": 23, "700 to 1350 nm": 2.9}, "mean_interband_ε2_from_800_to_2500_nm": 3.8}, "measured": ["Measured on Cu (Fm-3m): plasma energy 9.3 eV (bulk, Drude parameter).", "Measured on Cu (phase not stated): plasma energy 8.8 eV (Drude model parameter).", "Measured on Cu (Fm-3m): plasma energy 8.9 eV."], "ground_state": {"method": "r²SCAN", "program": "dft", "energy_above_hull_meV_per_atom": 4, "magnetic_order": "none"}, "notes_on_the_results": {"notes": ["The mean ε₁ first rises through zero at 4.74 eV, but with an ε₂ of 4.3 that is too damped to count as a plasmon. With such a loss a zero counts only if its width is under a fifth of its energy, and this one's width is 1.26 eV. The mean ε has no plasmon up to 20 eV.", "Up to 8 eV, the mean ε₂ of the transitions between bands has local peaks of 12 at 2.0 eV and 6.8 at 5.3 eV. It is already over 1 at 0.3 eV, the lowest energy that is looked at, so no onset is given.", "At 633 nm, depending on the polarisation, it reflects 73% across c and 67% along c, a contrast of 6 points.", "Between 0.5 and 5 eV, a small sphere of it in water absorbs with its most prominent peak at 4.44 eV, where its cross-section for each volume is 85 μm² per μm³ and ε is −1.6 + 4.2i for the polarisation that absorbs most. The sphere's plasmon needs ε₁ near −3.5 and a small ε₂.", "From 5.12 eV to 5.20 eV, ε₁ is negative for one polarisation and positive for another, and that is the widest of several such stretches. But to count as hyperbolic it has to be larger in size than ε₂ in both, and no such range is 0.05 eV wide. Within that stretch it comes nearest at 5.16 eV, where ε is 0.24 + 6.5i across c and −0.32 + 7.3i along c.", "The remaining notes are on the crystal's structure and ground state.", "r²SCAN puts another form of this element lower, and its energy above the hull is measured from that."]}, "run_times": {"this_property": ["r²SCAN single point with independent-particle optics (4 atoms, 1,734 k-points, 16 empty bands): 3.5 min on 4 vCPUs (AMD EPYC)."]}}